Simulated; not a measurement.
{"formula": "Cs2ReCl6", "space_group": "Fm-3m", "property": "infrared spectrum", "method": {"name": "r²SCAN+rVV10, from the harmonic vibrations at Γ and the Born charges, with those charges from Berry phases, and with the electronic permittivity in HSE06", "program": "dft", "known_error": "In our tests of r²SCAN on 200 measured infrared and Raman lines of 41 crystals, half of the frequencies were within 1.6% and nine in ten within 7%, soft ones worst, but no intensity was compared with a measurement; none of those tests was on a magnet."}, "notes": ["In our tests HSE06's electronic permittivity was 5% below the measured one in MnO, and 7 to 25% below PBEsol+U's in four oxides.", "By symmetry, the optical modes are A1g + Eg + 2T2g, seen in Raman spectra alone; 3T1u, seen in infrared spectra alone; and T1g + T2u, seen in neither.", "Only a few kinds of bond are examined in naming a mode's motion, so it may also stretch others.", "The magnetic order has less symmetry than the atoms, and the modes are averaged over its domains, so any splitting that it causes is left out.", "The lines are at their harmonic, transverse frequencies. Stability away from Γ wasn't calculated. Intensities are areas, averaged over directions and for a mole of the formula as it's written. A relative one has the largest as 100, and is null where symmetry forbids the line. Only the main shares of the kinetic energy are given.", "The values leave out spin–orbit coupling.", "The remaining notes are on the crystal's structure and ground state.", "Without a U, the gap in r²SCAN+rVV10 of a compound with moments on an open d shell can be several times too narrow.", "The magnetic orders were compared without spin–orbit coupling, which is strong on Re, and can change which is lowest.", "r²SCAN+rVV10 can choose the wrong magnetic order, or give one to a crystal that really has none."], "structure": {"cell": {"a": 10.168}, "sites": [["Cs", "8c", 0.25, 0.25, 0.25], ["Re", "4a", 0, 0, 0], ["Cl", "24e", 0.233, 0, 0]], "relaxed_in": "r²SCAN+rVV10", "starting_structure": "a measured one from the Crystallography Open Database"}, "values": {"infrared_active_lines": 3, "strongest_line_cm-1": 300, "its_intensity_km_per_mol": 614, "total_intensity_km_per_mol": 843, "highest_polar_longitudinal_frequency_cm-1": 322, "lines": [{"frequency_cm-1": 57, "symmetry": "T2g", "relative_intensity": null, "raman_active": true, "kinetic_energy": "Cs 98%"}, {"frequency_cm-1": 70, "symmetry": "T1u", "relative_intensity": 15, "raman_active": false, "kinetic_energy": "Cs 58%, Re 27%, Cl 15%"}, {"frequency_cm-1": 77, "symmetry": "T1g", "relative_intensity": null, "raman_active": false, "kinetic_energy": "Cl 100%", "motion": "turns ReCl₆ groups"}, {"frequency_cm-1": 139, "symmetry": "T2u", "relative_intensity": null, "raman_active": false, "kinetic_energy": "Cl 100%", "motion": "bends ReCl₆ groups"}, {"frequency_cm-1": 172, "symmetry": "T1u", "relative_intensity": 22, "raman_active": false, "kinetic_energy": "Cl 77%, Re 21%", "motion": "bends ReCl₆ groups"}, {"frequency_cm-1": 173, "symmetry": "T2g", "relative_intensity": null, "raman_active": true, "kinetic_energy": "Cl 98%", "motion": "bends ReCl₆ groups"}, {"frequency_cm-1": 286, "symmetry": "Eg", "relative_intensity": null, "raman_active": true, "kinetic_energy": "Cl 100%", "motion": "stretches Re–Cl antisymmetrically"}, {"frequency_cm-1": 300, "symmetry": "T1u", "relative_intensity": 100, "raman_active": false, "kinetic_energy": "Cl 76%, Re 24%", "motion": "stretches Re–Cl antisymmetrically"}, {"frequency_cm-1": 341, "symmetry": "A1g", "relative_intensity": null, "raman_active": true, "kinetic_energy": "Cl 100%", "motion": "stretches Re–Cl symmetrically"}]}, "ground_state": {"method": "r²SCAN+rVV10", "program": "dft", "energy_above_hull_meV_per_atom": 0, "magnetic_order": "antiferromagnetic"}, "notes_on_the_results": {"notes": ["The Born charges, as means over directions and each element's atoms, are 1.32 for Cs, 3.19 for Re and −0.97 for Cl. A line's dipole needn't follow from the mean Born charges, since their principal values run from −1.72 to −0.60 for Cl. A flat surface's strongest phonon polariton, at which the permittivity is −1, lies at 317 cm⁻¹."]}, "run_times": {"this_property": ["r²SCAN+rVV10 finite-difference Γ-point phonons with their ground state (18 atoms, 36 k-points, spin-polarised): 1.9 min on 16 vCPUs (AMD EPYC).", "r²SCAN+rVV10 single point with Berry-phase polarisation, 11 runs (18 atoms, 48 k-points, spin-polarised): 8 to 24 s each on 16 vCPUs (AMD EPYC), summing to 2.6 min.", "HSE06 single point (18 atoms, 8 k-points, spin-polarised): 19 s on 16 vCPUs (AMD EPYC).", "HSE06 DFPT permittivity and Born charges with their ground state (18 atoms, 8 k-points, further k-points of its own for the field's response, spin-polarised): 3.8 min on 32 vCPUs (AMD EPYC).", "Together these used 3.3 vCPU-hours."]}}